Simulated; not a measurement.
{"formula": "Ca2Ag5Ga2", "space_group": "P4/mmm", "property": "electric field gradients and quadrupole couplings", "method": {"name": "r²SCAN", "program": "dft", "known_error": "In our tests on 74 crystals, 83 quadrupole couplings of various elements lay typically 10% from the measured ones, and within 25% four times in five, though small ones can be far off."}, "notes": ["The gradients are for atoms at rest. Vzz is the tensor's principal value of largest size. A coupling is the size of eQVzz/h, for the isotope's tabulated quadrupole moment Q (Stone, IAEA, INDC(NDS)-0833, 2021). A site's number counts its element's sites in the structure's order."], "caution": "Some of these results are doubtful; see the notes after them.", "structure": {"cell": {"a": 4.437, "c": 9.371}, "sites": [["Ca", "1a", 0, 0, 0], ["Ca", "1b", 0, 0, 0.5], ["Ag", "1c", 0.5, 0.5, 0], ["Ag", "4i", 0, 0.5, 0.2226], ["Ga", "2h", 0.5, 0.5, 0.3665]], "relaxed_in": "r²SCAN", "starting_structure": "a calculated one from the Alexandria database"}, "values": {"sites": {"Ca1": {"Vzz_1e21_V_per_m2": 1.82, "asymmetry": 0.0, "isotope": "43Ca", "quadrupole_coupling_size_MHz": 1.8, "highest_NQR_line_MHz": 0.386}, "Ca2": {"Vzz_1e21_V_per_m2": -0.28, "asymmetry": 0.0, "isotope": "43Ca", "quadrupole_coupling_size_MHz": 0.274, "highest_NQR_line_MHz": 0.059}, "Ag1": {"Vzz_1e21_V_per_m2": -2.15, "asymmetry": 0.0}, "Ag2": {"Vzz_1e21_V_per_m2": -5.52, "asymmetry": 0.84}, "Ga": {"Vzz_1e21_V_per_m2": 1.76, "asymmetry": 0.0, "Vzz_axis": "along c (towards a neighbouring Ga)", "isotope": "69Ga", "quadrupole_coupling_size_MHz": 7.28, "highest_NQR_line_MHz": 3.64}}}, "ground_state": {"method": "r²SCAN", "program": "dft", "energy_above_hull_meV_per_atom": 81, "magnetic_order": "none"}, "notes_on_the_results": {"notes": ["By Löwdin's projections, Ga's p orbital along the axis of Vzz holds 0.84 electrons, and the two across it 0.95 each on average. These counts move charge from anions to cations, so they compare only between sites with like neighbours, and to about 0.03 electron. In our tests an imbalance of under 0.2 electron followed the gradient poorly.", "At Ca1, Ca2, Ag1 and Ag2, a coarser mesh of k-points may change the gradient by up to a quarter, or by 0.04 × 10²¹ V/m² where it is small.", "Where the asymmetry is near 1, Vzz's sign and axis say little."]}, "run_times": {"this_property": ["r²SCAN single point with electric field gradients (9 atoms, 2,028 k-points): 16 s on 16 vCPUs (AMD EPYC).", "r²SCAN single point with electric field gradients (9 atoms, 980 k-points): 32 s on 4 vCPUs (AMD EPYC).", "r²SCAN single point (9 atoms, 486 k-points): 31 s on 4 vCPUs (AMD EPYC).", "Together these used 8.5 vCPU-minutes."]}}